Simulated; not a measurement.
{"formula": "LuAuSi", "space_group": "P-6m2", "property": "Seebeck coefficient against doping and temperature", "of": {"carriers": "electrons"}, "method": {"name": "Boltzmann equation at a constant relaxation time, on r²SCAN's bands with spin–orbit coupling", "program": "The DFT code and BoltzTraP2 26.3.1", "known_error": "In our tests on six undoped semimetals at 300 K, it had the wrong sign in four, and missed the measured coefficients by 9 to 177 μV/K. In later tests with the DFT code on ScAs and WSi₂, whose bands overlap by over 1 eV, it had the right signs, and missed their small coefficients by up to 7 μV/K. Our only test on a doped crystal whose bands overlap by over 0.1 eV in r²SCAN was Cu₃SbSe₄, which is really a semiconductor, and there it missed measured coefficients by up to 340 μV/K."}, "notes": ["Each mass is that of one parabolic band with as many electrons and the same conductivity or Seebeck coefficient. Those are of the electrons alone, and count the undoped crystal's own among them.", "The values without an axis are for grains of all orientations side by side.", "While one sign of carrier conducts, the coefficient depends on how the relaxation time changes with energy, and not on its length. The second set of values has scattering in proportion to the density of states, which in doped crystals missed measurements by more, nearly always falling short, and sometimes had the wrong sign. Among undoped semimetals it had the measured sign in CoSi, NbP, NbAs, TaAs and ScAs, but on r²SCAN's bands not in Fe₂VAl.", "Doping only moves the Fermi level in the static crystal's bands, which is crude at 10²¹ per cm³. Phonon drag and polarons are left out, and whether the crystal can be so doped or so heated isn't calculated."], "caution": "Some of these results are doubtful; see the notes after them.", "values": {"net_doping_per_cm3": [1e+18, 1e+19, 1e+20, 1e+21], "seebeck_coefficient_microvolt_per_K": {"300 K": [-11, -11, -12, -18], "600 K": [-18, -18, -20, -31], "900 K": [-22, -22, -24, -38]}, "seebeck_coefficient_with_scattering_by_density_of_states_microvolt_per_K": {"300 K": [54, 54, 53, 30], "600 K": [67, 67, 70, 72], "900 K": [59, 59, 63, 82]}, "seebeck_coefficient_by_axis_microvolt_per_K": {"a": {"300 K": [0, 0, -1, -5], "600 K": [0, 0, -1, -8], "900 K": [0, -1, -1, -10]}, "c": {"300 K": [-47, -47, -48, -44], "600 K": [-78, -78, -80, -77], "900 K": [-94, -94, -96, -97]}}, "conductivity_over_relaxation_time_1e18_per_ohm_m_s": {"300 K": [85, 85, 86, 100], "600 K": [86, 86, 88, 100], "900 K": [88, 88, 90, 100]}, "conductivity_over_relaxation_time_by_axis_1e18_per_ohm_m_s": {"a": {"300 K": [98, 98, 98, 100], "600 K": [100, 100, 100, 100], "900 K": [100, 100, 100, 100]}, "c": {"300 K": [58, 58, 63, 110], "600 K": [59, 60, 64, 100], "900 K": [61, 61, 65, 99]}}, "undoped_seebeck_coefficient_microvolt_per_K": {"300 K": -11, "600 K": -18, "900 K": -22}, "undoped_seebeck_coefficient_with_scattering_by_density_of_states_microvolt_per_K": {"300 K": 54, "600 K": 67, "900 K": 59}, "undoped_seebeck_coefficient_by_axis_microvolt_per_K": {"a": {"300 K": 0, "600 K": 0, "900 K": 0}, "c": {"300 K": -47, "600 K": -78, "900 K": -94}}, "undoped_conductivity_over_relaxation_time_1e18_per_ohm_m_s": {"300 K": 85, "600 K": 86, "900 K": 88}, "undoped_conductivity_over_relaxation_time_by_axis_1e18_per_ohm_m_s": {"a": {"300 K": 98, "600 K": 100, "900 K": 100}, "c": {"300 K": 58, "600 K": 59, "900 K": 61}}, "undoped_carriers_of_each_sign_per_cm3": {"300 K": 5e+20, "600 K": 5.4e+20, "900 K": 6.1e+20}, "fermi_level_above_the_conduction_band_bottom_eV": {"300 K": [0.29, 0.3, 0.31, 0.39], "600 K": [0.27, 0.27, 0.28, 0.37], "900 K": [0.24, 0.24, 0.25, 0.34]}, "conductivity_mass_in_electron_masses": {"300 K": [0.62, 0.62, 0.64, 0.77], "600 K": [0.68, 0.69, 0.7, 0.83], "900 K": [0.78, 0.78, 0.79, 0.91]}, "seebeck_mass_in_electron_masses": {"300 K": [1.5, 1.5, 1.6, 2.2], "600 K": [1.6, 1.6, 1.7, 2.1], "900 K": [1.8, 1.8, 1.8, 2.1]}, "highest_power_factor_over_relaxation_time_1e10_W_per_m_K2_s": {"300 K": 3.5, "600 K": 10, "900 K": 15}, "doping_at_that_power_factor_per_cm3": {"300 K": 1e+21, "600 K": 1e+21, "900 K": 1e+21}, "seebeck_coefficient_at_that_power_factor_microvolt_per_K": {"300 K": -18, "600 K": -31, "900 K": -38}, "overlap_of_these_bands_eV": 1.25}, "structure": {"cell": {"a": 4.282, "c": 7.175}, "sites": [["Lu", "1a", 0, 0, 0], ["Lu", "1b", 0, 0, 0.5], ["Au", "2h", "1/3", "2/3", 0.2181], ["Si", "2i", "2/3", "1/3", 0.2882]], "relaxed_in": "r²SCAN", "starting_structure": "a measured one from the Crystallography Open Database"}, "ground_state": {"method": "r²SCAN", "program": "dft", "energy_above_hull_meV_per_atom": 0, "magnetic_order": "none"}, "notes_on_the_results": {"notes": ["The undoped crystal's own electrons and holes change the coefficient by 10 μV/K or more up to 10²¹ per cm³ at 300 K, up to 10²¹ at 600 K and up to 10²¹ at 900 K, and the second set's often at heavier doping and lower temperature too. Those values hang on the overlap, and on giving electrons and holes the same relaxation time. r²SCAN can close a real gap. HSE06 gives these bands no gap.", "The bands have an overlap of 1.25 eV, against an overlap of 1.25 eV without spin–orbit coupling. A narrow gap or an overlap can change much with the method, and these results with it.", "Within 0.3 eV of their bottom, the conduction bands have minima at H (2 valleys, in one spin–orbit branch), at H (2 valleys, in one spin–orbit branch, 0.07 eV higher) and at a point near k = (0.5, 0, 0.27) (6 valleys, in one spin–orbit branch, 0.25 eV higher). Here k is in the reciprocal axes of the conventional cell. Valleys with a barrier of under 15 meV between them count as one. Where the coupling parts the spins, a valley that is named for a point may lie beside it.", "BoltzTraP2 interpolated the bands from 749 k-points that symmetry leaves distinct, and misses further points in and around the overlap by about 4 meV.", "If the real crystal has a gap, even HSE06 may leave it too narrow or closed, since the structure was relaxed without one, which can move the bonds that set it.", "The undoped values hang on the overlap, and the coefficient above all on the assumption that electrons and holes have the same relaxation time. At 300, 600 and 900 K the two sets disagree even in its sign, so the bands alone don't settle it.", "The highest power factor is sought among the dopings of 10¹⁷ to 10²¹ per cm³ that give the coefficient the carriers' own sign, and leave the Fermi level within 0.5 eV of the overlap. At 300, 600 and 900 K it is still rising at one of those limits. At 300, 600 and 900 K its coefficient is under 100 μV/K in size, so the carriers' own conduction of heat would leave a poor thermoelectric."]}, "run_times": {"this_property": ["r²SCAN+SOC single point with band energies, 4 runs (6 atoms, 600 k-points): from 13 s (bands at 48 k-points) to 75 s (bands at 245 k-points) on 16 vCPUs, summing to 2.8 min.", "BoltzTraP2, band interpolation and Boltzmann transport (6 atoms, 22 bands, 749 irreducible k-points): 73 s on 4 vCPUs (AMD EPYC).", "BoltzTraP2, band interpolation and search for valleys (6 atoms, 22 bands, 749 irreducible k-points): 55 s on 4 vCPUs (AMD EPYC).", "Together these used 54 vCPU-minutes."]}}